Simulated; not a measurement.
{"formula": "Na2CuMgF6", "space_group": "P2_1/c", "property": "magnetic ground state among collinear orders", "method": {"name": "r²SCAN", "program": "dft", "known_error": "On insulators without a U in our tests, it told rightly whether a magnet has a net moment or is an antiferromagnet in 124 of 135, missed measured ordered moments by 0.4 μB on average, and gave an order to 9 of 22 that really have none. Its competing phases and elements may have used any of our builds. Put on one zero, their energies agreed within 0.13 meV per atom in nine of ten, but about one magnetic run in fifty ended in another state."}, "notes": ["The moments are spins alone, and a site's is that within a sphere whose radius is about 0.4 of its atom's shortest bond.", "A label such as F1 counts that element's sites, in the structure's order."], "caution": "Some of these results are doubtful; see the notes after them.", "values": {"magnetic_order": "ferromagnetic", "kind_of_order_is_decided_in_this_method": false, "net_moment_μB_per_formula_unit": 1.0, "magnetisation_T": 0.1, "site_moments_μB": {"Cu": 0.79, "F1": 0.06}, "list_of_orders": [{"order": "spins opposed in half of the Cu–Cu pairs at 5.37 Å, all at 5.40 Å and none at 7.46 Å", "energy_meV_per_magnetic_atom": -0.1}, {"order": "spins opposed in half of the Cu–Cu pairs at 5.37 Å, all at 5.40 Å and all at 7.46 Å", "energy_meV_per_magnetic_atom": -0.1}, {"order": "spins opposed in half of the Cu–Cu pairs at 5.37 Å, none at 5.40 Å and all at 7.46 Å", "energy_meV_per_magnetic_atom": -0.1}, {"order": "spins opposed in all of the Cu–Cu pairs at 5.37 Å, none at 5.40 Å and none at 7.46 Å", "energy_meV_per_magnetic_atom": -0.1}, {"order": "parallel spins", "energy_meV_per_magnetic_atom": 0}]}, "structure": {"cell": {"a": 5.399, "b": 5.606, "c": 9.152, "beta": 125.41}, "sites": [["Na", "4e", 0.2687, 0.059, 0.7531], ["Cu", "2a", 0, 0, 0], ["Mg", "2d", 0.5, 0, 0.5], ["F", "4e", 0.1437, 0.0331, 0.2429], ["F", "4e", 0.2573, 0.6911, 0.0536], ["F", "4e", 0.3624, 0.206, 0.0501]], "relaxed_in": "r²SCAN", "starting_structure": "a calculated one from the Alexandria database"}, "ground_state": {"method": "r²SCAN", "program": "dft", "energy_above_hull_meV_per_atom": 20}, "notes_on_the_results": {"notes": ["By their coarse meshes of k-points, the list's energies can be several meV off.", "The lowest orders that were compared lie within 1 meV per magnetic atom of each other, so in this method the crystal would order only below about 10 K, if at all, unless other pairs of spins couple more strongly.", "The magnetic order is undecided, since the lowest states are too close to rank with confidence. One of them has opposed spins and no net moment, and the values are for another.", "No state is clearly lower than this one, of those found from 11 collinear starts. The list's distances and energies, per Cu, are from rougher runs with fewer k-points, on the structure relaxed from parallel spins. With the two compared states relaxed and with the full k-points, the lowest of them lies 0.1 meV per Cu below this state, which is too little to count. The gap depends on the order: in r²SCAN and on the same k-points, another state, with opposed spins and no net moment, has a gap that is 0.09 eV wider. The list leaves out further states, from −0.1 up.", "Without a U, the gap in r²SCAN of a compound with moments on an open d shell can be several times too narrow."]}}